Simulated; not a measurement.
{"formula": "C12H38B4N2O6", "space_group": "P-1", "property": "effective masses", "method": {"name": "r²SCAN+rVV10 without spin–orbit coupling or phonons, as the bare bands' conductivity masses, averaged over each edge's carriers at 300 K", "program": "The DFT code and BoltzTraP2 26.3.1"}, "notes": ["A carrier's mass is the harmonic mean over directions.", "The distance to the next band is the least at one k-point, among the states within 0.1 eV of the edge.", "A density-of-states mass gives the effective density of states at 300 K, and can lie under the conductivity mass where a band isn't parabolic.", "Coordinates of k are in the reciprocal axes of the conventional cell.", "The remaining notes are on the crystal's structure and ground state.", "In a crystal of molecules, the gap in r²SCAN+rVV10 was typically 35 to 45% narrower than by G₀W₀ in our tests."], "caution": "Some of these results are doubtful; see the notes after them.", "values": {"electron_mass_mₑ": 1.8, "electron_masses_by_direction_mₑ": {"at 3° from [10−1]": 1.4, "at 6° from [111]": 1.6, "at 18° from b": 3.3}, "electron_density_of_states_mass_mₑ": 2.0, "effective_density_of_conduction_states_at_300_K_per_cm3": 7e+19, "conduction_bottom_at": "zone-boundary point k = (0, 0.5, −0.5)", "distance_to_the_next_conduction_band_eV": 0.25, "hole_mass_mₑ": 16, "hole_masses_by_direction_mₑ": {"at 7° from c": 12, "at 7° from [1−10]": 15, "at 20° from [111]": 31}, "hole_density_of_states_mass_mₑ": 12, "effective_density_of_valence_states_at_300_K_per_cm3": 1e+21, "valence_top_at": "near k = (0.34, −0.42, 0.37)", "distance_to_the_next_valence_band_eV": 0.0}, "structure": {"cell": {"a": 8.356, "b": 8.286, "c": 8.762, "alpha": 116.97, "beta": 97.39, "gamma": 108.24}, "sites": [["C", "2i", 0.0496, 0.2802, 0.0523], ["C", "2i", 0.1348, 0.7314, 0.991], ["C", "2i", 0.2634, 0.2858, 0.2593], ["C", "2i", 0.29, 0.2494, 0.4115], ["C", "2i", 0.3065, 0.3824, 0.718], ["C", "2i", 0.3108, 0.562, 0.8791], ["H", "2i", 0.0625, 0.1625, 0.9346], ["H", "2i", 0.0692, 0.7178, 0.6422], ["H", "2i", 0.1163, 0.8641, 0.4429], ["H", "2i", 0.1461, 0.4257, 0.0854], ["H", "2i", 0.1714, 0.7458, 0.123], ["H", "2i", 0.1848, 0.1073, 0.3759], ["H", "2i", 0.1961, 0.2463, 0.6869], ["H", "2i", 0.2115, 0.6131, 0.5896], ["H", "2i", 0.2305, 0.8631, 0.9988], ["H", "2i", 0.2945, 0.1831, 0.1469], ["H", "2i", 0.2917, 0.7328, 0.3812], ["H", "2i", 0.2999, 0.0643, 0.8391], ["H", "2i", 0.3536, 0.439, 0.3044], ["H", "2i", 0.3563, 0.5614, 1.0025], ["H", "2i", 0.3626, 0.988, 0.612], ["H", "2i", 0.4061, 0.6994, 0.8952], ["H", "2i", 0.4184, 0.241, 0.4376], ["H", "2i", 0.4308, 0.3664, 0.7465], ["H", "2i", 0.4794, 0.9387, 0.7888], ["B", "2i", 0.2226, 0.8117, 0.4868], ["B", "2i", 0.3402, 0.9397, 0.7368], ["O", "2i", 0.0845, 0.2559, 0.2021], ["O", "2i", 0.1381, 0.5559, 0.8535], ["O", "2i", 0.2868, 0.4089, 0.5685], ["N", "2i", 0.1843, 0.7318, 0.6115]], "relaxed_in": "r²SCAN+rVV10", "starting_structure": "a measured one from the Crystallography Open Database"}, "ground_state": {"method": "r²SCAN+rVV10", "program": "dft", "energy_above_hull_meV_per_atom": 326, "magnetic_order": "none"}, "notes_on_the_results": {"notes": ["HSE06 puts the valence top at zone-boundary point k = (0.5, −0.5, 0.5), so the holes' masses may differ from these.", "The remaining notes are on the crystal's structure and ground state.", "Its volume ends 7% smaller than in the measured structure from which it began. The calculation leaves out thermal and zero-point expansion."], "on_the_method": {"known_error": "We have no test on crystals of molecules or on bands as narrow as its holes', whose masses depend strongly on the functional, and whose real carriers often hop as small polarons."}}, "run_times": {"this_property": ["r²SCAN+rVV10 single point with band energies, 6 runs (62 atoms, 3×3×3 k-mesh): from 7 s (bands at 1 k-point) to 40 s (bands at 296 k-points) on 16 vCPUs (AMD EPYC), summing to 2.2 min.", "BoltzTraP2, band interpolation and Boltzmann transport (62 atoms, 8 bands, 462 irreducible k-points): 6 s on 4 vCPUs (Intel Xeon).", "Together these used 36 vCPU-minutes."]}}